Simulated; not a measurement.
{"formula": "Cs3TaF8", "space_group": "P6_3mc", "property": "relaxed structure and formation energy", "method": {"name": "r²SCAN", "program": "dft", "known_error": "On oxides and halides in our tests, it missed measured formation enthalpies by 0.07 eV per atom and volumes by 1% on average. Its competing phases and elements may have used any of our builds. Put on one zero, their energies agreed within 0.13 meV per atom in nine of ten, but about one magnetic run in fifty ended in another state."}, "notes": ["A learned potential took the relaxation's first steps, and DFT finished it. No distortion of lower symmetry was looked for, except any that an order of spins or orbitals brings, so the crystal may be unstable against one.", "The values with spin–orbit coupling rest on a further run, with no atom moved. All the others leave it out.", "The hull is built from a list of measured and predicted phases of these elements, in the same method. Most of those were relaxed by a learned potential and then loosely by DFT, which in a few left the potential's cell as it was.", "In our tests the cohesive energies of 22 transition metals missed by 0.4 eV per atom on average, and a compound carries its elements' errors in proportion.", "A label such as F1 counts that element's sites, in the structure's order.", "The formation energy is relative to bcc Cs, bcc Ta and F₂ molecules.", "The gap of a halide in r²SCAN is typically 25 to 35% too narrow, by our tests."], "caution": "Some of these results are doubtful; see the notes after them.", "values": {"formation_energy_eV_per_atom": -3.385, "energy_above_hull_meV_per_atom": 0, "cohesive_energy_eV_per_atom": 4.8, "band_gap_eV": 4.72, "gap_is_direct": true, "least_direct_gap_eV": 4.72, "density_g_per_cm3": 5.03, "volume_Å3_per_atom": 20.11, "magnetic_order": "none", "formation_energy_with_spin_orbit_eV_per_atom": -3.383, "band_gap_with_spin_orbit_eV": 4.63, "least_direct_gap_with_spin_orbit_eV": 4.63, "dimensions_of_bonding": 3, "is_polar": true, "nearest_neighbours_Å": {"Ta–F": 1.96, "Cs–F": 3.0}, "neighbours": {"Cs": "10 F at 3.00 to 3.55 Å [1 more F at 4.02 Å]", "Ta": "7 F (3 at 1.96 and 4 at 1.97 Å)", "F1": "6 Cs (3 at 3.00 and 3 at 3.03 Å)", "F2": "1 Ta at 1.97 Å and 3 Cs at 3.11 Å", "F3": "1 Ta at 1.96 Å and 3 Cs (2 at 3.00 and 1 at 3.11 Å)", "F4": "1 Ta at 1.97 Å and 4 Cs (2 at 3.19 and 2 at 3.55 Å)"}, "lowest_mixture_of_other_formulas": [{"formula": "Cs2TaF7", "space_group": "Pnma", "share_of_atoms": 0.833, "formation_energy_eV_per_atom": -3.475, "structure_is_by_analogy": true}, {"formula": "CsF", "space_group": "Fm-3m", "share_of_atoms": 0.167, "formation_energy_eV_per_atom": -2.856, "structure_is_from": "the Materials Project"}], "energy_above_that_mixture_meV_per_atom": -13}, "structure": {"cell": {"a": 8.96, "c": 6.942}, "sites": [["Cs", "6c", 0.1588, 0.8412, 0], ["Ta", "2b", "1/3", "2/3", 0.4956], ["F", "2a", 0, 0, 0.2532], ["F", "2b", "1/3", "2/3", 0.779], ["F", "6c", 0.2114, 0.7886, 0.5676], ["F", "6c", 0.4298, 0.5702, 0.3116]], "relaxed_in": "r²SCAN", "before_relaxation": {"source": "a guess, made by putting other elements into another crystal's structure, and relaxing or resizing it with learned potentials", "space_group": "P6_3mc", "cell": {"a": 8.954, "c": 6.885}, "sites": [["Cs", "6c", 0.1586, 0.8414, 0], ["Ta", "2b", "1/3", "2/3", 0.4932], ["F", "2a", 0, 0, 0.2494], ["F", "2b", "1/3", "2/3", 0.7786], ["F", "6c", 0.2112, 0.7888, 0.567], ["F", "6c", 0.43, 0.57, 0.3086]]}}, "notes_on_the_results": {"notes": ["Learned potentials relaxed some other structures of this formula and put them higher, and DFT didn't calculate them, so one may still be lower. The nearest is in space group C2/c, and is estimated to lie about 20 meV per atom higher.", "The relaxed crystal is itself among the listed phases, one built by analogy with a form of K₃TaF₈.", "No moments survive from a start with parallel spins.", "The band gap is direct, at Γ. The conduction bands are as low at a point near k = (0, 0, 0.33), to within 0.01 eV. Here k is in the reciprocal axes of the conventional cell."]}, "run_times": {"relaxation_and_ground_state": ["The learned potential PET-MAD, first guess at the structure, which DFT may not use (24 atoms): 20 s on 4 vCPUs (AMD EPYC).", "r²SCAN single point, 3 runs (24 atoms): from 20 s (3×3×3 k-mesh) to 1.7 min (36 k-points, spin-polarised) on 4 vCPUs (Intel Xeon), summing to 3.0 min.", "r²SCAN relaxation (24 atoms, 36 k-points, 5 steps): 13 s on 16 vCPUs (Intel Xeon).", "r²SCAN single point with band energies (24 atoms, 36 k-points, bands at 41 k-points): 19 s on 16 vCPUs (Intel Xeon).", "r²SCAN single point with band energies (24 atoms, 36 k-points, bands at 9 k-points): 37 s on 4 vCPUs (Intel Xeon).", "r²SCAN+SOC single point with band energies (24 atoms, 3×3×3 k-mesh, bands at 11 k-points): 39 s on 16 vCPUs (Intel Xeon).", "Together these used 35 vCPU-minutes."]}}